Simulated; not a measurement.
{"formula": "BaPt2AlSn", "space_group": "P2_1/m", "property": "Mössbauer parameters", "of": {"nucleus": "119Sn"}, "method": {"name": "r²SCAN", "program": "dft", "known_error": "In our tests its isomer shifts missed 27 measured ones by 0.12 mm/s on average, and its splittings were typically a quarter off, and too large for tin(II)."}, "notes": ["The parameters are for atoms at rest. Velocities are for the γ ray of 23.87 keV. The splitting has the sign of eQVzz, for the excited level's tabulated quadrupole moment Q of −132 mb (Stone, IAEA, INDC(NDS)-0833, 2021).", "The isomer shift is against CaSnO₃ or SnO₂, from the density at the nucleus by a straight line that is fitted to the measured shifts of 27 sites. How well it ranks similar crystals hasn't been tested.", "Spin–orbit coupling is left out, which can move the gradients at and beside Pt and Sn. In our tests it moved some heavy elements' by next to nothing, and Bi's in Bi₂Se₃ by over half."], "values": {"sites": {"Sn": {"isomer_shift_mm_per_s": 1.83, "quadrupole_splitting_mm_per_s": -0.32, "Vzz_1e21_V_per_m2": 3.87, "asymmetry": 0.21, "Vzz_axis": "at 73° to its shortest bond (to Pt)"}}}, "structure": {"cell": {"a": 4.704, "b": 4.573, "c": 10.649, "beta": 91.74}, "sites": [["Ba", "2e", 0.2328, 0.25, 0.2528], ["Pt", "2e", 0.2631, 0.25, 0.6085], ["Pt", "2e", 0.8052, 0.25, 0.0014], ["Al", "2e", 0.7553, 0.25, 0.5005], ["Sn", "2e", 0.2954, 0.25, 0.8764]], "relaxed_in": "r²SCAN", "starting_structure": "a guess, made by putting other elements into a known structure and scaling its cell"}, "ground_state": {"method": "r²SCAN", "program": "dft", "energy_above_hull_meV_per_atom": 137, "magnetic_order": "none"}, "notes_on_the_results": {"notes": ["By Löwdin's projections, Sn's valence shell holds 1.41 s and 2.69 p electrons, of which the p orbital along the axis of Vzz holds 0.88 electrons, and the two across it 0.90 each on average. These counts move charge from anions to cations, so they compare only between sites with like neighbours, and to about 0.03 electron. In our tests an imbalance of under 0.2 electron followed the gradient poorly. In a few test crystals an s electron was worth about +3.6 mm/s of shift, and a p electron −0.4."]}, "run_times": {"this_property": ["r²SCAN single point with electric field gradients, 2 runs (10 atoms): 19 s (800 k-points) and 45 s (1,728 k-points) on 16 vCPUs (AMD EPYC).", "r²SCAN single point (10 atoms, 384 k-points): 18 s on 16 vCPUs (AMD EPYC).", "Together these used 22 vCPU-minutes."]}}